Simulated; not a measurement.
{"formula": "CaBiGaO4", "space_group": "Cmcm", "property": "relaxed structure and formation energy", "method": {"name": "r²SCAN", "program": "dft", "known_error": "On oxides and halides in our tests, it missed measured formation enthalpies by 0.07 eV per atom and volumes by 1% on average. Its competing phases and elements may have used any of our builds. Put on one zero, their energies agreed within 0.13 meV per atom in nine of ten, but about one magnetic run in fifty ended in another state."}, "notes": ["A learned potential took the relaxation's first steps, and DFT finished it. No distortion of lower symmetry was looked for, except any that an order of spins or orbitals brings, so the crystal may be unstable against one.", "The values with spin–orbit coupling rest on a further run, with no atom moved. All the others leave it out. In our tests on four compounds of Pb, formation energies lay 0.12 eV per atom below measured enthalpies on average without the coupling, and 0.03 below with it.", "The hull is built from a list of measured and predicted phases of these elements, in the same method. Most of those were relaxed by a learned potential and then loosely by DFT, which in a few left the potential's cell as it was.", "Without spin–orbit coupling, which lowers free atoms of Tl, Pb, Bi and Po, the cohesive energy is too high.", "A label such as O1 counts that element's sites, in the structure's order.", "Our list of phases has no other structure of this formula, so none was compared.", "With spin–orbit coupling a gap in r²SCAN is usually too narrow, so it needn't be nearer the real one than the gap without."], "structure": {"cell": {"a": 5.982, "b": 9.506, "c": 7.25}, "sites": [["Ca", "4a", 0, 0, 0], ["Bi", "4c", 0, 0.3312, 0.25], ["Ga", "4c", 0, 0.6508, 0.25], ["O", "8f", 0, 0.2415, 0.5453], ["O", "8g", 0.2301, 0.5118, 0.25]], "relaxed_in": "r²SCAN", "before_relaxation": {"source": "a calculated one from the Alexandria database", "space_group": "Cmcm", "cell": {"a": 6.091, "b": 9.673, "c": 7.252}, "sites": [["Ca", "4a", 0, 0, 0], ["Bi", "4c", 0, 0.3348, 0.25], ["Ga", "4c", 0, 0.6526, 0.25], ["O", "8f", 0, 0.2393, 0.5434], ["O", "8g", 0.2306, 0.5151, 0.25]]}}, "values": {"formation_energy_eV_per_atom": -2.076, "energy_above_hull_meV_per_atom": 92, "cohesive_energy_eV_per_atom": 4.73, "band_gap_eV": 2.15, "gap_is_direct": false, "least_direct_gap_eV": 2.73, "density_g_per_cm3": 6.17, "volume_Å3_per_atom": 14.72, "magnetic_order": "none", "formation_energy_with_spin_orbit_eV_per_atom": -2.013, "band_gap_with_spin_orbit_eV": 1.75, "least_direct_gap_with_spin_orbit_eV": 2.2, "dimensions_of_bonding": 3, "is_polar": false, "nearest_neighbours_Å": {"Ga–O": 1.8, "Bi–O": 2.2, "Ca–O": 2.32}, "neighbours": {"Ca": "6 O (2 at 2.32 and 4 at 2.43 Å) [CaO₆ octahedron, angles 83 to 97°]", "Bi": "4 O (2 at 2.20 and 2 at 2.30 Å) [BiO₄, with angles of 77, 107 and 137°]", "Ga": "4 O (2 at 1.80 and 2 at 1.91 Å) [GaO₄ tetrahedron, angles 92 to 113°]", "O1": "1 Ga at 1.80 Å, 1 Bi at 2.30 Å and 1 Ca at 2.32 Å", "O2": "1 Ga at 1.91 Å, 1 Bi at 2.20 Å and 2 Ca at 2.43 Å"}, "shortest_distances_of_other_pairs_Å": {"Bi–Ga": 3.04, "Ca–Ca": 3.62, "Ca–Bi": 3.63, "Ca–Ga": 3.78}, "lowest_mixture_of_other_formulas": [{"formula": "CaBi2O4", "space_group": "C2/c", "share_of_atoms": 0.438, "formation_energy_eV_per_atom": -1.875, "structure_is_from": "the Materials Project"}, {"formula": "Ca3Ga4O9", "space_group": "Cmm2", "share_of_atoms": 0.429, "formation_energy_eV_per_atom": -2.57, "structure_is_from": "the Materials Project"}, {"formula": "Bi2Ga4O9", "space_group": "Pbam", "share_of_atoms": 0.134, "formation_energy_eV_per_atom": -1.841, "structure_is_from": "the Materials Project"}], "energy_above_that_mixture_meV_per_atom": 92}, "notes_on_the_results": {"notes": ["Through its 6 O, Ca shares edges with 2 Ca, and corners with 6 Bi and 6 Ga. Through its 4 O, Bi shares an edge with 1 Ga, and corners with 6 Ca and 2 Ga. Through its 4 O, Ga shares an edge with 1 Bi, and corners with 6 Ca and 2 Bi.", "The formation energy is relative to fcc Ca, rhombohedral Bi, α-Ga and O₂ molecules.", "No moments survive from a start with parallel spins.", "The band gap is indirect, from a point near k = (0.03, 0.98, 0.46) to the zone-boundary point k = (0, 1, 0). The least direct gap lies at a point near k = (0, 1, 0.3). Here k is in the reciprocal axes of the conventional cell.", "Without spin–orbit coupling, a wide gap in r²SCAN of an oxide of Bi is typically within about 10% of the measured edge of absorption."]}, "run_times": {"relaxation_and_ground_state": ["The learned potential PET-MAD, first guess at the structure, which DFT may not use (14 atoms): 14 s on 4 vCPUs (AMD EPYC).", "r²SCAN single point, 3 runs (14 atoms): from 6 s (36 k-points) to 19 s (192 k-points) on 4 vCPUs (AMD EPYC), summing to 39 s.", "r²SCAN relaxation (14 atoms, 48 k-points, 7 steps): 15 s on 4 vCPUs (AMD EPYC).", "r²SCAN single point with band energies, 5 runs (14 atoms, 48 k-points): from 6 s (bands at 15 k-points) to 17 s (bands at 63 k-points) on 4 vCPUs (AMD EPYC), summing to 50 s.", "r²SCAN+SOC single point with band energies, 2 runs (14 atoms, 36 k-points): 10 s (bands at 13 k-points) and 15 s (with a search for the band edges over many further k-points) on 16 vCPUs (AMD EPYC).", "Together these used 15 vCPU-minutes."]}}